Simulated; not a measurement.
{"formula": "Pb5Ge3O11", "space_group": "P3", "property": "relaxed structure and formation energy", "method": {"name": "r²SCAN", "program": "dft", "known_error": "On oxides and halides in our tests, it missed measured formation enthalpies by 0.07 eV per atom and volumes by 1% on average. Its competing phases and elements may have used any of our builds. Put on one zero, their energies agreed within 0.13 meV per atom in nine of ten, but about one magnetic run in fifty ended in another state."}, "notes": ["A learned potential took the relaxation's first steps, and DFT finished it. No distortion of lower symmetry was looked for, except any that an order of spins or orbitals brings, so the crystal may be unstable against one.", "The values with spin–orbit coupling rest on a further run, with no atom moved. All the others leave it out. In our tests on four compounds of Pb, formation energies lay 0.12 eV per atom below measured enthalpies on average without the coupling, and 0.03 below with it.", "The hull is built from a list of measured and predicted phases of these elements, in the same method. Most of those were relaxed by a learned potential and then loosely by DFT, which in a few left the potential's cell as it was.", "Without spin–orbit coupling, which lowers free atoms of Tl, Pb, Bi and Po, the cohesive energy is too high.", "A label such as Pb1 counts that element's sites, in the structure's order.", "The formation energy is relative to fcc Pb, diamond Ge and O₂ molecules.", "The gap in r²SCAN is typically 20 to 30% too narrow, by our tests.", "With spin–orbit coupling a gap in r²SCAN is usually too narrow, so it needn't be nearer the real one than the gap without."], "caution": "Some of these results are doubtful; see the notes after them.", "values": {"formation_energy_eV_per_atom": -1.567, "energy_above_hull_meV_per_atom": 0, "cohesive_energy_eV_per_atom": 4.57, "band_gap_eV": 2.84, "gap_is_direct": false, "least_direct_gap_eV": 2.9, "density_g_per_cm3": 7.25, "volume_Å3_per_atom": 17.23, "magnetic_order": "none", "formation_energy_with_spin_orbit_eV_per_atom": -1.487, "band_gap_with_spin_orbit_eV": 2.71, "least_direct_gap_with_spin_orbit_eV": 2.73, "dimensions_of_bonding": 3, "is_polar": true, "nearest_neighbours_Å": {"Ge–O": 1.73, "Pb–O": 2.2}, "neighbours": {"Pb1": "6 O (3 at 2.48 and 3 at 2.69 Å)", "Pb2": "6 O (3 at 2.44 and 3 at 2.53 Å) [distorted PbO₆ trigonal prism]", "Pb3, Pb5 and Pb6": "6 O (3 at 2.41 to 2.44 and 3 at 2.80 to 2.87 Å) [3 more O at 3.22 to 3.28 Å]", "Pb4": "9 O (3 at 2.47, 3 at 2.89 and 3 at 2.99 Å)", "Pb7": "3 O (1 at 2.20, 1 at 2.27 and 1 at 2.30 Å) [PbO₃ trigonal pyramid]", "Pb8": "4 O (2 at 2.24, 1 at 2.40 and 1 at 2.62 Å) [PbO₄, all to one side, with angles of 78 to 162°]", "Pb9": "5 O at 2.21 to 2.97 Å [1 more O at 3.19 Å]", "Ge1, Ge2 and Ge3": "4 O at 1.73 to 1.81 Å [GeO₄ tetrahedron, angles 102 to 116°]", "O1": "2 Ge at 1.81 Å (128° apart) and 1 Pb at 2.99 Å", "O2, O8 and O11": "1 Ge at 1.74 to 1.75 Å and 2 Pb (1 at 2.20 to 2.27 and 1 at 2.69 to 2.97 Å)", "O3 and O6": "1 Ge at 1.74 to 1.76 Å and 3 Pb at 2.41 to 2.70 Å", "O4": "1 Ge at 1.75 Å and 3 Pb (1 at 2.24, 1 at 2.87 and 1 at 2.89 Å)", "O5, O9 and O10": "1 Ge at 1.73 to 1.77 Å and 2 Pb at 2.24 to 2.50 Å", "O7": "1 Ge at 1.78 Å and 3 Pb (1 at 2.30, 1 at 2.47 and 1 at 2.80 Å)"}, "shortest_distances_of_other_pairs_Å": {"Ge–Ge": 3.26, "Pb–Ge": 3.4, "Pb–Pb": 3.45}, "lowest_mixture_of_other_formulas": [{"formula": "PbGeO3", "space_group": "R-3", "share_of_atoms": 0.526, "formation_energy_eV_per_atom": -1.647, "structure_is_from": "the Materials Project"}, {"formula": "Pb3GeO5", "space_group": "P2_1", "share_of_atoms": 0.474, "formation_energy_eV_per_atom": -1.475, "structure_is_from": "the Materials Project"}], "energy_above_that_mixture_meV_per_atom": -1}, "measured": ["Measured at 298 K: a = 10.229 Å and c = 10.663 Å (Baikie et al., Acta Crystallographica B, 2010; COD 2104666). The relaxed volume is 1.7% larger. In the measured cell, the relaxed fractional coordinates put every atom within 0.10 Å of its measured place.", "Measured: band gap 3.2 eV (single crystal, approximate).", "Measured: density 7.39 g/cm³ (trigonal, single crystal, bulk density).", "Measured: density 7.326 g/cm³ (trigonal, X-ray density).", "Measured: volume 16.95 Å³/atom (298 K, diffraction).", "Measured: volume 16.76 Å³/atom (diffraction)."], "structure": {"cell": {"a": 10.283, "c": 10.727}, "sites": [["Pb", "1a", 0, 0, 0], ["Pb", "1a", 0, 0, 0.3275], ["Pb", "1a", 0, 0, 0.6495], ["Pb", "1b", "1/3", "2/3", 0.3256], ["Pb", "1b", "1/3", "2/3", 0.6676], ["Pb", "1b", "1/3", "2/3", 0.9912], ["Pb", "3d", 0.3965, 0.0599, 0.5103], ["Pb", "3d", 0.408, 0.0804, 0.1437], ["Pb", "3d", 0.4119, 0.3394, 0.8488], ["Ge", "3d", 0.0556, 0.7165, 0.1695], ["Ge", "3d", 0.0529, 0.3274, 0.8325], ["Ge", "3d", 0.0645, 0.7091, 0.4728], ["O", "3d", 0.023, 0.6235, 0.3193], ["O", "3d", 0.0837, 0.8319, 0.8683], ["O", "3d", 0.1522, 0.5252, 0.8315], ["O", "3d", 0.1678, 0.4183, 0.1575], ["O", "3d", 0.1684, 0.1649, 0.4898], ["O", "3d", 0.1922, 0.1441, 0.1606], ["O", "3d", 0.1948, 0.4587, 0.4748], ["O", "3d", 0.2872, 0.0376, 0.6911], ["O", "3d", 0.3559, 0.094, 0.943], ["O", "3d", 0.4296, 0.4208, 0.0603], ["O", "3d", 0.4339, 0.4288, 0.5833]], "relaxed_in": "r²SCAN", "before_relaxation": {"source": "a measured one from the Crystallography Open Database", "space_group": "P3", "cell": {"a": 10.229, "c": 10.663}, "sites": [["Pb", "1a", 0, 0, 0], ["Pb", "1a", 0, 0, 0.3237], ["Pb", "1a", 0, 0, 0.6526], ["Pb", "1b", "1/3", "2/3", 0.3255], ["Pb", "1b", "1/3", "2/3", 0.6631], ["Pb", "1b", "1/3", "2/3", 0.9866], ["Pb", "3d", 0.3967, 0.0619, 0.5056], ["Pb", "3d", 0.4098, 0.0801, 0.1395], ["Pb", "3d", 0.4155, 0.3394, 0.8396], ["Ge", "3d", 0.0526, 0.715, 0.1665], ["Ge", "3d", 0.0536, 0.3258, 0.8255], ["Ge", "3d", 0.0627, 0.7098, 0.4707], ["O", "3d", 0.0218, 0.6218, 0.3171], ["O", "3d", 0.0808, 0.8297, 0.8602], ["O", "3d", 0.1507, 0.5223, 0.8276], ["O", "3d", 0.1659, 0.4175, 0.1643], ["O", "3d", 0.1685, 0.1623, 0.491], ["O", "3d", 0.1873, 0.1429, 0.1617], ["O", "3d", 0.1933, 0.4562, 0.4816], ["O", "3d", 0.2938, 0.0454, 0.6898], ["O", "3d", 0.3482, 0.0913, 0.9431], ["O", "3d", 0.425, 0.4213, 0.0585], ["O", "3d", 0.4408, 0.4292, 0.5841]]}}, "notes_on_the_results": {"notes": ["Through its 3 to 9 O, each Pb shares faces with 0 to 2 Pb, edges with 0 to 6 Ge, and corners with 3 to 6 Pb and 0 to 6 Ge. Through its 4 O, Ge1 shares an edge with 1 Pb, and corners with 7 Pb and 1 Ge (Ge–O–Ge 128°). Through its 4 O, Ge2 shares corners with 9 Pb. Through its 4 O, Ge3 shares an edge with 1 Pb, and corners with 6 Pb and 1 Ge (Ge–O–Ge 128°).", "Another structure of this formula, one from the Materials Project in space group P-6, lies 2 meV per atom above the crystal, which counts as a tie, and has nearly the same volume.", "The relaxed crystal is itself among the listed phases, one from the Materials Project, and the Materials Project or the COD lists a sample in its space group.", "No moments survive from a start with parallel spins.", "The band gap is indirect, from A to L. The least direct gap lies at L.", "Its band edges weren't searched for again with spin–orbit coupling, so its gap with that may be too wide."]}, "run_times": {"relaxation_and_ground_state": ["The learned potential PET-MAD, first guess at the structure, which DFT may not use (57 atoms): 19 s on 4 vCPUs (Intel Xeon).", "r²SCAN single point, 2 runs (57 atoms): 17 s (12 k-points, spin-polarised) and 27 s (4×4×4 k-mesh) on 16 vCPUs (AMD EPYC).", "r²SCAN single point (57 atoms, 9 k-points): 28 s on 4 vCPUs (AMD EPYC).", "r²SCAN relaxation (57 atoms, 12 k-points, 7 steps): 45 s on 16 vCPUs (Intel Xeon).", "r²SCAN single point with band energies, 2 runs (57 atoms, 12 k-points, bands at 14 k-points): 21 to 37 s each on 16 vCPUs.", "r²SCAN+SOC single point with band energies (57 atoms, 9 k-points, bands at 8 k-points): 95 s on 16 vCPUs (AMD EPYC).", "Together these used 68 vCPU-minutes."]}}